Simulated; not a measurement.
{"formula": "VMoPt2", "space_group": "Cmmm", "property": "magnetic ground state among collinear orders", "method": {"name": "r²SCAN", "program": "dft", "known_error": "On metals of V to Ni other than oxides and halides in our tests, it told rightly whether a magnet has a net moment or is an antiferromagnet in 82 of 96, made strong magnets' net moments 14% too large on average, and gave moments to 13 of 22 that have no magnetic order. Its competing phases and elements may have used any of our builds. Put on one zero, their energies agreed within 0.13 meV per atom in nine of ten, but about one magnetic run in fifty ended in another state."}, "notes": ["The moments are spins alone, and a site's is that within a sphere whose radius is about 0.4 of its atom's shortest bond.", "The values with spin–orbit coupling rest on a further run, with no atom moved and the spins started along c. All the others leave it out.", "Plain r²SCAN's moments in the antiferromagnetic metals that we tested were about right where the measured ones are large, but 1 to 2 μB too high where those are about 2 μB or less. Plain r²SCAN also gives moments, small or large, to many metals that have no magnetic order."], "caution": "Some of these results are doubtful; see the notes after them.", "values": {"magnetic_order": "antiferromagnetic", "kind_of_order_is_decided_in_this_method": true, "net_moment_μB_per_formula_unit": 0.0, "site_moments_μB": {"V": [1.29, -1.29], "Mo": [0.39, -0.39]}, "with_spin_orbit": {"sizes_of_spin_moments_μB": {"V": 1.31, "Mo": 0.34}}, "without_it_on_the_same_k_points": {"sizes_of_spin_moments_μB": {"V": 1.33, "Mo": 0.36}}, "list_of_orders": [{"order": "the ground state's order (spins opposed in all of the V–V pairs at 2.71 Å and all at 4.84 Å)", "energy_meV_per_magnetic_atom": -56}, {"order": "spins opposed in all of the V–V pairs at 2.71 Å and none at 4.84 Å", "energy_meV_per_magnetic_atom": -49}, {"order": "spins opposed in all of the V–V pairs at 2.71 Å and half at 4.84 Å", "energy_meV_per_magnetic_atom": -27}, {"order": "spins opposed in half of the V–V pairs at 2.71 Å and all at 4.84 Å (1.0 μB on V)", "energy_meV_per_magnetic_atom": -9.4}, {"order": "parallel spins (0.9 μB on V)", "energy_meV_per_magnetic_atom": 0}]}, "structure": {"cell": {"a": 5.407, "b": 8.049, "c": 2.711}, "sites": [["V", "2a", 0, 0, 0], ["Mo", "2b", 0.5, 0, 0], ["Pt", "4f", 0.25, 0.25, 0.5]], "relaxed_in": "r²SCAN", "starting_structure": "a calculated one from the Alexandria database"}, "ground_state": {"method": "r²SCAN", "program": "dft", "energy_above_hull_meV_per_atom": 46}, "notes_on_the_results": {"notes": ["By their coarse meshes of k-points, the list's energies can be several meV off.", "Spins are opposed in all of the V–V pairs at 2.71 Å.", "This is the lowest state found from 11 collinear starts. The list's distances and energies, per V, are from rougher runs with fewer k-points, on the structure relaxed from parallel spins. With the two compared states relaxed and with the full k-points, this state lies 61 meV per V below parallel spins. The list leaves out further states, from −6.2 up."]}}